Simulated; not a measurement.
{"formula": "ZrMoO5", "space_group": "C2/c", "property": "elastic stiffness", "method": {"name": "r²SCAN, from the stresses under strains of about 1% with the atoms relaxed, at 0 K", "program": "dft", "known_error": "In our tests of r²SCAN on semiconductors and insulators without moments, the bulk modulus was typically 6% from the measured one (167 crystals), and the shear modulus 4%, mostly too high (57)."}, "notes": ["The constants are the independent ones, in Voigt's notation, with x along a and y in the plane of a and b.", "The first three moduli are a polycrystal's, as Hill's means of Reuss's and Voigt's bounds, and they give the sound speeds and the Debye temperature. The hydrostatic bulk modulus is a single crystal's, in the limit of zero pressure. The minimum conductivity is Cahill's estimate of what vibrations alone would carry in the same solid fully disordered, at high temperature, and isn't the crystal's.", "An elastically stable crystal can still have unstable vibrations.", "The remaining notes are on the crystal's structure and ground state.", "The gap in r²SCAN is typically 20 to 30% too narrow, by our tests."], "caution": "Some of these results are doubtful; see the notes after them.", "values": {"bulk_modulus_GPa": 36.9, "shear_modulus_GPa": 28.8, "young_modulus_GPa": 68.6, "poisson_ratio": 0.19, "elastically_stable": true, "elastic_constants_GPa": {"C11": 168, "C12": 21.6, "C13": 69.5, "C22": 17.7, "C23": 3.9, "C33": 155, "C44": 17.7, "C55": 72.3, "C66": 24.6, "C15": 28.8, "C25": 0.3, "C35": -44.0, "C46": 0.1}, "density_g_per_cm3": 3.84, "hydrostatic_bulk_modulus_GPa": 14.8, "bulk_modulus_bounds_GPa": [14.8, 59.0], "shear_modulus_bounds_GPa": [18.4, 39.3], "universal_anisotropy_index": 8.7, "bulk_over_shear_modulus": 1.28, "young_moduli_along_x_y_z_GPa": [77.4, 14.0, 75.8], "linear_compressibilities_along_x_y_z_per_TPa": [-9.16, 64.9, 11.9], "longitudinal_sound_speed_km_per_s": 4.43, "transverse_sound_speed_km_per_s": 2.74, "mean_sound_speed_km_per_s": 3.02, "debye_temperature_K": 353, "minimum_lattice_thermal_conductivity_W_per_m_K": 0.85}, "structure": {"cell": {"a": 8.261, "b": 8.178, "c": 7.812, "beta": 119.01}, "sites": [["Zr", "4a", 0, 0, 0], ["Mo", "4e", 0, 0.385, 0.25], ["O", "4e", 0, 0.9515, 0.25], ["O", "8f", -0.0128, 0.2568, 0.062], ["O", "8f", 0.2016, 0.5059, 0.3435]], "relaxed_in": "r²SCAN", "starting_structure": "a calculated one from the Alexandria database"}, "ground_state": {"method": "r²SCAN", "program": "dft", "energy_above_hull_meV_per_atom": 88, "magnetic_order": "none"}, "notes_on_the_results": {"notes": ["The crystal is so anisotropic that its polycrystal's moduli are only a rough guide."]}, "run_times": {"this_property": ["r²SCAN relaxation in a fixed cell for the elastic constants, 9 runs (14 atoms, 75 k-points): from 6 s (1 step) to 15 s (6 steps) on 16 vCPUs (AMD EPYC), summing to 1.7 min."]}}